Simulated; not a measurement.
{"formula": "Pb3O4", "space_group": "P4_2/mbc", "property": "core-level binding energy in X-ray photoemission", "of": {"line": "O 1s"}, "method": {"name": "HSE06 without the valence electrons' spin–orbit coupling, with a core electron taken out of one atom in a supercell of 56 atoms, and the valence electrons relaxed (ΔSCF)", "program": "dft", "known_error": "In our tests without moments, this calculation in HSE06 missed 25 measured lines of B to Ti by 0.45 eV on average, mostly on the low side."}, "notes": ["The hole leaves the supercell charged. The DFT code adds 0.39 eV for its periodic images, with the electrons' permittivity of 5.2 to 5.3 that it gives in r²SCAN.", "Counted from the valence band's top, an energy tells as much of that top as of the atom's charge, and a spectrum that is counted from the Fermi level would lie higher.", "The sites of O are numbered as the structure lists them, and a value without a site is the mean over its atoms.", "The energies are the calculation's own, with no measured line to set their scale. In the supercell, the DFT code's search for a lower state of the electrons was off. Satellites, vibrations and surfaces are left out.", "The remaining notes are on the crystal's structure and ground state.", "The gap in r²SCAN is typically 20 to 30% too narrow, by our tests."], "structure": {"cell": {"a": 8.902, "c": 6.631}, "sites": [["Pb", "4d", 0, 0.5, 0.25], ["Pb", "8h", 0.1453, 0.1641, 0], ["O", "8g", 0.3289, 0.8289, 0.25], ["O", "8h", 0.0945, 0.6342, 0]], "relaxed_in": "r²SCAN", "starting_structure": "a measured one from the Crystallography Open Database"}, "values": {"binding_energy_from_the_valence_band_top_eV": 526.98, "binding_energy_from_the_valence_band_top_by_site_eV": {"O1": 526.95, "O2": 527.01}, "counted_from": "the valence band's top"}, "ground_state": {"method": "r²SCAN", "program": "dft", "energy_above_hull_meV_per_atom": 0, "magnetic_order": "none"}, "notes_on_the_results": {"notes": ["The same calculation in plain r²SCAN gives a mean of 528.07 eV. Part of that difference is the core's own, and alike in all of the element's crystals."]}, "run_times": {"this_property": ["HSE06 single point (28 atoms, 16 k-points): 25 s on 16 vCPUs (AMD EPYC).", "r²SCAN DFPT permittivity and Born charges with their ground state (28 atoms, 54 k-points, 54-point k-mesh for the density and further k-points of its own for the field's response): 32 s on 16 vCPUs (AMD EPYC).", "pydefect, image-charge correction: 2 s on 4 vCPUs (Intel Xeon).", "HSE06 ΔSCF core-level binding energy from a ground state and a spin-polarised core-hole run, 2 runs (56 atoms, 2×2×2 k-mesh): 24 to 25 min each on 32 vCPUs (Intel Xeon).", "r²SCAN single point (28 atoms, 16 k-points): 8 s on 4 vCPUs (AMD EPYC).", "r²SCAN ΔSCF core-level binding energy from a ground state and a spin-polarised core-hole run, 2 runs (56 atoms, 2×2×2 k-mesh): 52 to 53 s each on 16 vCPUs (AMD EPYC).", "Together these used 27 vCPU-hours."]}}